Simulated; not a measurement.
{"formula": "La2Ag3ZnIn4", "space_group": "P-4m2", "property": "Bader charges", "method": {"name": "r²SCAN, with Bader's analysis of the density", "program": "our DFT code", "known_error": "In our tests on over 100 crystals, our DFT code's and VASP's mean charges of an element differed by 0.01 e in the median, and by about 0.3 e at most, in perchlorates, where our DFT code's match a calculation with all the electrons."}, "notes": ["Sites are numbered by element in the order of the structure's list, and are given only where an element's atoms differ by 0.05 e or more.", "A Bader charge is not an oxidation state: in a salt it's usually smaller, and in an alloy it also counts how the atoms share the space.", "Our own script averages the atoms' charges, and gives any maximum of the density on a bond between two like atoms of a non-metal or metalloid to those atoms.", "Electrons between the atoms, as in an electride, count as an atom's unless the density has a maximum there."], "structure": {"cell": {"a": 4.597, "c": 11.428}, "sites": [["La", "2g", 0, 0.5, 0.2403], ["Ag", "1a", 0, 0, 0], ["Ag", "2g", 0, 0.5, 0.6386], ["Zn", "1b", 0.5, 0.5, 0], ["In", "1c", 0.5, 0.5, 0.5], ["In", "1d", 0, 0, 0.5], ["In", "2g", 0, 0.5, 0.8714]], "relaxed_in": "r²SCAN", "starting_structure": "a calculated one from the Alexandria database"}, "values": {"mean_charges_e": {"La": 1.55, "Ag": -0.77, "Zn": -0.25, "In": -0.13}, "charges_of_unlike_sites_e": {"Ag1": -0.65, "Ag2": -0.83, "In1": 0.0, "In2": 0.0, "In3": -0.27}, "mean_basin_volumes_Å3": {"La": 25.3, "Ag": 24.4, "Zn": 19.6, "In": 24.5}}, "ground_state": {"method": "r²SCAN", "program": "our DFT code", "energy_above_hull_meV_per_atom": 25, "magnetic_order": "none"}, "run_times": {"this_property": ["Our DFT code, r²SCAN single point with Bader charges (10 atoms, 384 k-points): 41 s on 4 vCPUs (AMD EPYC)."]}}